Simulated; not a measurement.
{"material": "amorphous B₅₃Si₃₂C₁₅ at 2.195 g/cm³", "family": "covalent amorphous films", "design": {"base": "B", "second": "Si", "second_percent": 32, "third": "C", "third_percent": 15, "fourth": null, "fourth_percent": 0, "packing": 89}, "nominal_atomic_percent": {"B": 53.0, "C": 15.0, "Si": 32.0}, "method": "One cell of this glass, which learned potentials quenched from the melt and DFT then relaxed. One cell's values scatter about the glass's. Springs hindered gas molecules from forming while it was hot, and where there is Si they also hinder any O from bonding to C or H. The density is an input. So fast a quench leaves far more dangling bonds than a real film has, and the composition may really crystallise or unmix. VASP then calculated the cells in r²SCAN+rVV10 at one k-point, without spin. A cell counts as relaxed if no force is over 0.15 eV/Å. A learned potential proposes how the ions follow a strain or a field, and directions in which it slides are pinned. That can leave one cell's modulus a fifth too high. The moduli are Voigt's averages, an upper bound. Neighbours are counted within 0.4 Å of the sum of their covalent radii but not across four-membered rings, and their means are over the atoms other than hydrogen. The mean bond length averages each kind of bond's median, and leaves out bonds to hydrogen. The formation energy is from the elements' crystals and molecules, whose runs had their own cutoff and k-meshes, with no correction. The electrons' responses are plain r²SCAN's. The spectrum is of independent electrons on a finer mesh, with the empty bands raised by HSE06's shift. The index is at 633 nm, from ε∞ in a finite field, with that spectrum's dispersion. A defect's absorption can pull a cell's index below √ε∞.", "check_against_measurements": {"summary": "Against measurements on deposited films, at their measured densities, this method's mean error, and its root-mean-square error in a change, were: Young's modulus 15% high and 31% (9 cases, and 4 with no value); index 31% high and 76% (10 cases, and 7 with no value); dielectric constant κ 4% low and 23% (13 cases, and 1 with no value). Over amorphous materials of all sorts, they were 1% high and 2% for 50 bond lengths, and 1% high and 13% for 53 coordination numbers. The index did no better than predicting no change. No formation energy or thermal conductivity was compared.", "properties": {"Young's modulus": {"bar": "missed, with an error in a change of 31%, against a bar of 22% and 143% for predicting no change", "least_change_taken_as_resolved": "37%"}, "dielectric constant κ": {"bar": "missed, with an error in a change of 23%, against a bar of 15% and 40% for predicting no change", "least_change_taken_as_resolved": "27%"}, "mean bond length": {"bar": "missed, with an error in a change of 2.7% among films, against a bar of 2% and 22% for predicting no change", "least_change_taken_as_resolved": "4%"}, "mean coordination number": {"bar": "missed, with an error in a change of 13% (15% among films), against a bar of 10% and 69% for predicting no change", "least_change_taken_as_resolved": "17%"}}, "failed": {"refractive index": "an error in a change of 76%, against a bar of 3.5% and 18% for predicting no change"}}, "atoms_in_the_cell": {"B": 54, "C": 15, "Si": 33}, "density_g_per_cm3": 2.195, "youngs_modulus_gpa": 152.568, "mean_coordination": 4.373, "mean_bond_length_angstrom": 1.927, "formation_energy_ev_per_atom": 0.367, "pressure_gpa": -6.229, "bulk_modulus_gpa": 86.143, "shear_modulus_gpa": 63.316, "hse06_gap_between_levels_at_gamma_ev": 0.694, "failures": ["It gave no response to a field. Its ε∞ was very uneven or far too large, as a level in the gap can make it, and is left out."], "structure_from_the_learned_potential": {"cubic_cell_side_angstrom": 10.855, "positions_angstrom": {"B": [[8.532, 4.44, 0.08], [3.144, 8.713, 3.685], [1.018, 2.25, 5.666], [7.885, 1.943, 2.01], [3.558, 7.033, 3.299], [1.786, 0.842, 4.999], [2.973, 2.505, 9.81], [7.383, 3.371, 1.091], [0.909, 10.639, 3.755], [10.842, 3.527, 6.392], [2.582, 8.933, 5.351], [6.424, 4.893, 1.696], [1.426, 1.995, 9.803], [6.206, 4.061, 7.659], [4.791, 5.932, 4.013], [4.43, 4.015, 3.396], [1.163, 10.106, 5.424], [8.141, 6.921, 8.794], [7.577, 6.085, 0.784], [5.825, 0.337, 1.974], [7.478, 3.246, 7.189], [1.29, 8.849, 4.157], [2.056, 9.807, 2.78], [6.0, 5.302, 10.555], [8.946, 6.843, 7.16], [3.697, 10.372, 3.128], [4.028, 9.832, 4.841], [2.33, 0.731, 3.247], [2.243, 2.352, 2.576], [4.528, 10.393, 1.493], [7.093, 3.911, 10.096], [4.541, 5.466, 9.505], [3.08, 5.462, 10.187], [0.228, 7.298, 4.831], [2.333, 5.66, 4.294], [3.116, 10.497, 7.689], [6.92, 2.828, 8.796], [1.014, 4.856, 6.189], [2.852, 10.585, 5.986], [3.514, 3.974, 9.17], [8.156, 4.757, 1.791], [4.855, 0.664, 0.231], [0.266, 10.419, 0.092], [1.79, 3.431, 8.771], [5.872, 3.799, 0.459], [3.751, 10.034, 0.001], [4.659, 4.541, 8.001], [7.784, 8.656, 8.748], [7.585, 5.715, 9.933], [9.881, 5.275, 1.061], [3.525, 0.677, 4.575], [9.496, 1.487, 5.546], [9.824, 7.643, 5.987], [1.61, 3.398, 6.971]], "C": [[0.964, 3.241, 2.255], [10.45, 2.676, 5.083], [5.772, 4.894, 3.17], [6.931, 0.9, 2.694], [8.961, 4.743, 3.212], [10.424, 6.572, 1.585], [3.514, 3.289, 2.235], [1.88, 5.567, 0.161], [2.355, 6.197, 2.763], [0.274, 1.145, 10.408], [3.616, 4.821, 4.636], [10.103, 4.118, 0.095], [1.299, 6.14, 5.415], [9.095, 0.162, 4.821], [9.442, 1.866, 2.271]], "Si": [[3.465, 4.009, 6.389], [0.604, 4.79, 9.807], [2.402, 7.274, 6.492], [9.912, 0.215, 3.098], [4.348, 6.648, 7.683], [10.201, 3.233, 3.339], [10.246, 6.684, 8.805], [10.063, 9.725, 5.889], [4.504, 2.421, 4.979], [9.766, 6.51, 3.404], [0.182, 8.833, 9.501], [9.399, 9.817, 1.119], [8.797, 7.579, 1.543], [3.608, 0.652, 9.313], [5.874, 9.422, 5.549], [2.209, 4.577, 1.811], [7.334, 4.485, 4.222], [7.53, 5.461, 6.504], [7.935, 10.336, 10.12], [5.741, 6.934, 5.71], [1.891, 9.431, 0.826], [6.188, 9.688, 7.947], [4.283, 2.658, 0.617], [1.374, 7.01, 1.311], [7.252, 0.297, 4.477], [9.408, 9.803, 8.147], [4.202, 8.927, 9.048], [10.624, 2.492, 0.933], [9.338, 2.523, 7.339], [1.978, 8.908, 8.102], [9.629, 1.083, 9.203], [6.2, 0.939, 9.321], [6.785, 2.496, 5.42]]}}, "structure_relaxed_by_dft": {"cubic_cell_side_angstrom": 10.855, "positions_angstrom": {"B": [[8.507, 4.461, 0.125], [3.189, 8.728, 3.618], [0.957, 2.191, 5.635], [7.861, 1.974, 2.018], [3.576, 7.029, 3.314], [1.74, 0.802, 4.964], [2.974, 2.534, 9.828], [7.352, 3.391, 1.112], [0.89, 10.589, 3.708], [10.841, 3.485, 6.388], [2.615, 8.928, 5.283], [6.393, 4.902, 1.712], [1.436, 2.004, 9.833], [6.315, 4.156, 7.771], [4.726, 5.905, 4.244], [4.45, 3.989, 3.293], [1.156, 10.037, 5.364], [8.11, 7.097, 9.238], [7.631, 6.139, 0.835], [5.79, 0.396, 2.004], [7.448, 3.164, 7.161], [1.326, 8.814, 4.071], [2.039, 9.787, 2.709], [5.894, 5.291, 10.542], [9.245, 6.577, 6.838], [3.685, 10.396, 3.067], [4.05, 9.852, 4.801], [2.293, 0.725, 3.195], [2.206, 2.339, 2.557], [4.485, 10.526, 1.412], [7.051, 3.975, 10.098], [4.483, 5.492, 9.473], [3.025, 5.479, 10.132], [0.368, 7.277, 4.692], [2.582, 5.648, 4.227], [3.04, 10.463, 7.672], [6.886, 2.864, 8.817], [1.204, 4.813, 6.119], [2.82, 10.567, 5.951], [3.503, 3.993, 9.153], [8.147, 4.784, 1.819], [4.835, 0.68, 0.059], [0.241, 10.487, 0.16], [1.796, 3.414, 8.761], [5.84, 3.819, 0.457], [3.752, 10.032, 10.761], [4.711, 4.528, 8.022], [7.824, 8.755, 8.937], [7.487, 5.753, 10.039], [9.856, 5.287, 1.044], [3.477, 0.695, 4.557], [9.507, 1.489, 5.573], [9.922, 7.61, 5.767], [1.572, 3.334, 6.978]], "C": [[0.949, 3.285, 2.274], [10.404, 2.69, 5.057], [5.724, 4.907, 3.159], [6.908, 0.92, 2.715], [8.917, 4.752, 3.27], [10.406, 6.577, 1.587], [3.516, 3.232, 2.203], [1.829, 5.553, 0.119], [2.471, 6.199, 2.656], [0.25, 1.193, 10.474], [3.715, 4.595, 4.658], [10.081, 4.132, 0.072], [1.432, 6.076, 5.302], [9.101, 0.152, 4.855], [9.416, 1.893, 2.279]], "Si": [[3.451, 4.036, 6.483], [0.549, 4.774, 9.763], [2.43, 7.281, 6.432], [9.906, 0.248, 3.116], [4.286, 6.79, 7.82], [10.164, 3.281, 3.324], [10.083, 6.604, 8.732], [10.053, 9.663, 5.909], [4.394, 2.444, 5.089], [9.766, 6.514, 3.429], [0.361, 8.628, 9.65], [9.39, 9.848, 1.183], [8.788, 7.625, 1.649], [3.275, 0.602, 9.311], [5.899, 9.413, 5.566], [2.223, 4.564, 1.778], [7.286, 4.473, 4.261], [7.568, 5.47, 6.473], [7.956, 10.361, 10.243], [5.722, 6.941, 5.824], [1.923, 9.406, 0.656], [6.318, 9.797, 7.928], [4.271, 2.673, 0.574], [1.344, 6.954, 1.312], [7.24, 0.301, 4.512], [9.542, 9.768, 8.342], [4.331, 9.06, 8.925], [10.602, 2.546, 0.964], [9.321, 2.462, 7.376], [2.007, 8.832, 8.113], [9.624, 1.085, 9.267], [6.262, 0.961, 9.313], [6.716, 2.476, 5.407]]}}, "run_times": ["melt and quenches on learned NEPs in LAMMPS, and an anneal on PET-MAD-S 1.6, 6 runs (98 to 102 atoms): 2,317 to 2,646 s each on 4 vCPUs (Intel Xeon).", "r²SCAN+rVV10 relaxation in VASP, 6 runs (98 to 102 atoms): 474 to 782 s each on 16 vCPUs (AMD EPYC, Intel Xeon).", "r²SCAN response to a field in VASP, with no result, 3 runs: 38 to 4,507 s each on 16 vCPUs (AMD EPYC, Intel Xeon).", "r²SCAN+rVV10 elastic constants in VASP, 6 runs (98 to 102 atoms): 626 to 1,416 s each on 16 vCPUs (AMD EPYC, Intel Xeon).", "HSE06 levels in VASP, 4 runs (98 to 102 atoms): 59 to 146 s each on 16 vCPUs (AMD EPYC, Intel Xeon).", "r²SCAN optical spectrum in VASP, 4 runs (98 to 102 atoms): 298 to 401 s each on 16 vCPUs (AMD EPYC, Intel Xeon).", "r²SCAN response to a field in VASP (102 atoms): 986 s on 16 vCPUs (Intel Xeon).", "r²SCAN+rVV10 force constants in VASP (102 atoms): 635 s on 16 vCPUs (AMD EPYC)."]}